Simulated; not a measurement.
{"fragment": "SiCl", "formula": "SiCl", "covered_by": "O*, 15 in the cell, or 12.1 a nm²", "face": "tetragonal MoSi₂(112)", "about": "Part of a network of reactions for the thermal atomic layer deposition of MoSi2 on itself. The slab was cut from the crystal at rev-vdW-DF2's lattice (a = 3.215, c = 7.867 Å), and is 8.3 Å thick, with its lowest 57% of atoms held and Si outermost. In rev-vdW-DF2 it had the lowest surface energy of 19 endings of 9 low-index faces that aren't polar, each in its smallest cell, at chemical potentials midway between those of the film's equilibria with its two neighbouring solids. In rev-vdW-DF2's tests of this slab with Cl, CO and an adatom, a finer k-mesh than the energies' moved an energy of adsorption by up to 0.02 eV (1.8%), a wider cell (where the site was the same) by 0.03 eV (2.3%), and more held layers by 0.09 eV (7.4%), where the percentages are of those energies' mean size. Its outer atoms shift off their symmetric places, in patterns that lie within 0.02 eV a cell of one another. The film is taken to be this form of the crystal, though it may grow in another, or be amorphous.", "method": "Plane-wave PAW DFT in our DFT code. rev-vdW-DF2 made the structures and vibrations, from starts that learned potentials proposed, and r²SCAN+rVV10, optB88-vdW and RPBE are single points on those structures. optB88-vdW is close kin to rev-vdW-DF2, so their agreement shows little. RPBE has no dispersion, so it binds large fragments too weakly, to the slab and to each other. A star marks what is adsorbed. Energies are electronic, with no zero-point energy unless they say so. PET-MAD ran with D3 dispersion. The slab is Mo24Si60, with its lowest 48 atoms held, in a cell of 1.24 nm² by 25 Å, with a dipole correction. Its k-mesh is 2×2 shifted for structures and 3×3 for energies, which are extrapolated from a Gaussian smearing of 0.2 eV. Each energy had a search for lower electronic states. rev-vdW-DF2's also tested for a magnet, and the other methods have spin only where it found one. In a bond or a structure the slab's atoms are marked (s) and the layer's (l), and z is from the slab's highest atom under the layer alone. Atoms count as bonded within 1.22 times the sum of their covalent radii plus 0.1 Å, and hollows of different stacking aren't told apart. Wavenumbers are with the slab held still, so by the reduced mass the stretch of a bond to one of its atoms is too low, by up to about half where that atom is much the lighter. The layer is held still too, so the stretch of a heavy atom's bond to one of its light atoms can be several times too low. The layer's copies are spectators, and whatever the equation names is added to them. Every structure has that same count, which stay whole on the slab but are arranged anew, and its energy is taken against the layer alone, as its own search arranged it, which needn't be the lowest way. What is added can squeeze the spectators into the rest of a small cell, which can cost more than on a wide face at this coverage. Only a metal atom that is added, bare or in a complex, may bond to spectators, and not if one of its ligands is their like. Any other bond to one counts as another species, and so as another step. Whether such a layer would form, or last at a process's temperature, isn't tested here.", "the_layer_alone_in_rev-vdW-DF2": {"copies_by_their_bonds": {"O to 2 Si": 9, "O to 1 Mo and 2 Si": 6}, "it_rebuilds_the_face": "It moves atoms of the slab by up to about 1.5 Å."}, "known_errors": ["Against 9 binding energies of H, O and small molecules on Ru, Rh and Ir, derived from measurements, the mean absolute error was 0.33 eV (29% of the mean size) in rev-vdW-DF2, 0.49 (43%) in r²SCAN+rVV10, 0.33 (29%) in optB88-vdW and 0.29 (25%) in RPBE. In rev-vdW-DF2, all of them were too strong. RPBE's error is mostly that of NH₃ and two alkanes, which it binds too weakly or not at all. In rev-vdW-DF2, 7 differences between them of over 0.2 eV (0.61 on average) were 25% off, and 100% had the right sign. So rev-vdW-DF2 missed our pass mark (0.2 eV and 25%, with differences under 50% off and 85% right in sign). Trends between faces are barely tested. No measured case had a halogen, a precursor or a large ligand, or was on Mo or a compound.", "That check is of clean faces. Among spectators only two values were checked, water's binding among O on Ru and CO's barrier to burning among O on Rh (with 0.44 of a layer, against the measured 0.5), and the mean absolute error was 0.18 eV (20% of the mean size) in rev-vdW-DF2, 0.33 (37%) in r²SCAN+rVV10, 0.18 (21%) in optB88-vdW and 0.27 (30%) in RPBE. These are too few for a pass.", "A lower arrangement may exist. A fragment that is no step's reactant has seldom had such a start.", "Of 161 random states and tops on covered faces, a search twice as long from another seed found one lower by over 0.1 eV for 29 (18%), by 1.12 eV at most, and only a higher one for 25. It found one for 1 of the 2 that had none.", "In 14 random cases with no spin in the narrower cells, VASP's r²SCAN+rVV10 gave the saddles' heights over their two ends within 0.008 eV of this program's on average (1.0% of their mean size), and 0.04 eV at worst."], "search": "The learned potential PET-MAD relaxed 56 starts, and then 48 changes to the lowest. Some were set aside, as it bonded to a spectator (12 starts); it broke up (8 starts); one of the slab's atoms left its site (3 starts). Another learned potential relaxed the lowest again. DFT relaxed 1 of the proposed structures.", "reaction": "SiH4(g) + HCl(g) → SiCl* + 2.5 H2(g)", "its_energy_eV": {"covered": {"rev-vdW-DF2": -0.32, "r²SCAN+rVV10": -0.22, "optB88-vdW": -0.43, "RPBE": 0.3, "range": "0.73 eV, 230% of their mean size (0.21 eV without RPBE)", "signs": "differ, but only by RPBE's"}, "clean": {"rev-vdW-DF2": -1.1, "r²SCAN+rVV10": -1.13, "optB88-vdW": -0.98, "RPBE": -0.62}}, "rise_from_the_clean_face_eV": {"rev-vdW-DF2": 0.78, "r²SCAN+rVV10": 0.91, "optB88-vdW": 0.55, "RPBE": 0.92, "range": "0.37 eV, 47% of their mean size (0.36 eV without RPBE)", "signs": "agree"}, "in_rev-vdW-DF2": {"bonded": "Si to 2 Si", "bonded_on_the_clean_face": "Si to 1 Mo and 4 Si", "bonds_to_the_slab_Å": {"Si1–Si(s)": [2.39, 2.44]}, "own_bonds_Å": {"Si1–Cl2": 2.09}, "bader_charge_e": 0.09, "bader_charges_e": {"Si1": 0.79, "Cl2": -0.7}, "work_function_eV": {"the_layer_alone": 5.72, "with_it": 5.77}, "wavenumbers_cm-1": "61 88 128 228 311 493", "to_the_nearest_spectators_Å": ["Cl2–O(l) 3.09", "Si1–O(l) 3.17", "Si1–O(l) 3.23"], "structure_Å": "Si1 0.00 0.00 1.38; Cl2 1.73 -0.58 2.40; Si(s) 0.64 1.86 -0.07; Si(s) -0.44 -1.62 -0.32; O(l) 2.84 0.26 -0.35; O(l) -2.20 -1.50 -0.33; O(l) 2.07 2.37 0.64"}, "doubts": ["Some of these results are doubtful; see the notes after them."], "notes_on_the_results": {"doubts": ["SiCl*, with the layer, moves an atom of the slab by about 1.48 Å, so it doesn't simply lie on the face as that was cut.", "SiCl* on the clean face moves distant atoms of the slab by up to 0.44 Å, so its energy may include a change of the face itself."]}, "run_times": ["a search for a fragment's layers with the learned potential PET-MAD (105 atoms): 2,355 s on 16 vCPUs (AMD EPYC).", "anneals by molecular dynamics, and relaxations with a learned potential, and not DFT (99 atoms): 109 s on one shared H100.", "relaxations with a learned potential, and not DFT, 2 runs (99 to 101 atoms): 1 s each on one shared H100.", "rev-vdW-DF2 relaxation of a slab in our DFT code, 6 runs (99 to 101 atoms): 56 to 125 s each on 16 vCPUs (AMD EPYC, Intel Xeon).", "rev-vdW-DF2 single point on a slab in our DFT code, with a search for lower electronic states, 5 runs (99 to 101 atoms): 24 to 707 s each on 16 vCPUs (AMD EPYC, Intel Xeon).", "a search for a fragment's poses with the learned potential PET-MAD (86 atoms): 157 s on 16 vCPUs (AMD EPYC).", "a search for a fragment's poses among spectators with the learned potential PET-MAD (101 atoms): 398 s on 16 vCPUs (Intel Xeon).", "r²SCAN+rVV10 single point on a slab in our DFT code, with a search for lower electronic states, 3 runs (99 to 101 atoms): 120 to 346 s each on 16 vCPUs (AMD EPYC, Intel Xeon).", "optB88-vdW single point on a slab in our DFT code, with a search for lower electronic states, 3 runs (99 to 101 atoms): 39 to 41 s each on 16 vCPUs (AMD EPYC).", "RPBE single point on a slab in our DFT code, with a search for lower electronic states, 3 runs (99 to 101 atoms): 26 to 28 s each on 16 vCPUs (AMD EPYC).", "rev-vdW-DF2 force constants of an adsorbate by finite differences in our DFT code (101 atoms): 153 s on 16 vCPUs (AMD EPYC)."]}